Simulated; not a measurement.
{"formula": "TaFe9Al2", "space_group": "P4/mmm", "property": "magnetic ground state among collinear orders", "method": {"name": "r²SCAN", "program": "dft", "known_error": "On metals of V to Ni other than oxides and halides in our tests, it told rightly whether a magnet has a net moment or is an antiferromagnet in 82 of 96, made strong magnets' net moments 14% too large on average, and gave moments to 13 of 22 that have no magnetic order. Its competing phases and elements may have used any of our builds. Put on one zero, their energies agreed within 0.13 meV per atom in nine of ten, but about one magnetic run in fifty ended in another state."}, "notes": ["The moments are spins alone, and a site's is that within a sphere whose radius is about 0.4 of its atom's shortest bond.", "A label such as Fe1 counts that element's sites, in the structure's order.", "The values with spin–orbit coupling rest on a further run, with no atom moved and the spins started along c. All the others leave it out.", "Moments that are too large can reverse the polarisation's sign, as they do in iron.", "r²SCAN puts the magnetic metals Cr, Fe and Co too low in energy beside many of their compounds, so one that has been made can seem unstable, most of all where that element is among its competing phases.", "In our tests r²SCAN made most magnetic metals' net moments too large, a few by over half. A weak moment can be several times too large, and even a large one may not be real."], "caution": "Some of these results are doubtful; see the notes after them.", "structure": {"cell": {"a": 3.59, "c": 11.464}, "sites": [["Ta", "1a", 0, 0, 0], ["Fe", "1c", 0.5, 0.5, 0], ["Fe", "2e", 0, 0.5, 0.5], ["Fe", "2h", 0.5, 0.5, 0.3401], ["Fe", "4i", 0, 0.5, 0.1774], ["Al", "2g", 0, 0, 0.3384]], "relaxed_in": "r²SCAN", "starting_structure": "a guess, made by putting other elements into another crystal's structure, and relaxing or resizing it with learned potentials"}, "values": {"magnetic_order": "ferrimagnetic", "kind_of_order_is_decided_in_this_method": true, "net_moment_μB_per_formula_unit": 19.52, "magnetisation_T": 1.54, "site_moments_μB": {"Ta": -0.62, "Fe1": 2.06, "Fe2": 2.52, "Fe3": 2.46, "Fe4": 2.47, "Al": -0.16}, "spin_polarisation_at_fermi_level_percent": -30, "with_spin_orbit": {"sizes_of_spin_moments_μB": {"Ta": 0.61, "Fe": {"from": 2.05, "to": 2.52}, "Al": 0.16}, "net_spin_moment_μB_per_formula_unit": 19.52}, "without_it_on_the_same_k_points": {"sizes_of_spin_moments_μB": {"Ta": 0.62, "Fe": {"from": 2.05, "to": 2.52}, "Al": 0.16}, "net_spin_moment_μB_per_formula_unit": 19.5}, "list_of_orders": [{"order": "parallel spins on Fe1, Fe2, Fe3 and Fe4 with Ta opposed", "energy_meV_per_magnetic_atom": 0}, {"order": "spins opposed in none of the Fe2–Fe2 pairs at 2.54 Å, none of the Fe2–Fe3 pairs at 2.57 Å, none of the Fe3–Fe4 pairs at 2.59 Å and half of the Fe1–Fe4 pairs at 2.71 Å", "energy_meV_per_magnetic_atom": 42}, {"order": "spins opposed in none of the Fe2–Fe2 pairs at 2.54 Å, none of the Fe2–Fe3 pairs at 2.57 Å, all of the Fe3–Fe4 pairs at 2.59 Å and none of the Fe1–Fe4 pairs at 2.71 Å", "energy_meV_per_magnetic_atom": 65}, {"order": "spins opposed in all of the Fe2–Fe2 pairs at 2.54 Å, half of the Fe2–Fe3 pairs at 2.57 Å, half of the Fe3–Fe4 pairs at 2.59 Å and half of the Fe1–Fe4 pairs at 2.71 Å", "energy_meV_per_magnetic_atom": 303}]}, "ground_state": {"method": "r²SCAN", "program": "dft", "energy_above_hull_meV_per_atom": 88}, "notes_on_the_results": {"notes": ["By their coarse meshes of k-points, the list's energies can be several meV off.", "The polarisation is averaged over about 0.1 eV, and is negative since it favours the minority spin.", "This is the lowest state found from 27 collinear starts. The list's distances and energies, per Fe, are from rougher runs with fewer k-points, on the structure relaxed from parallel spins. With the two compared states relaxed and with the full k-points, the best other state of short period whose large spins aren't parallel (spins opposed in none of the Fe2–Fe2 pairs at 2.54 Å, none of Fe2–Fe3 at 2.57 Å, all of Fe3–Fe4 at 2.59 Å and none of Fe1–Fe4 at 2.71 Å) lies 53 meV per Fe higher. An order that turns over less often, as with two layers up and two down, or unevenly, as with one spin in four, lies closer to parallel spins, at +42 meV per Fe in the rougher runs, but isn't counted as the best other state. The list leaves out further states, from +111 up."]}}